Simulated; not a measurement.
{"formula": "Sc5NiPd4", "space_group": "P4/mmm", "property": "surface energy and work function", "of": {"face": "(0 0 1)", "terminations": ["Pd, with Sc at 1.67 Å, Pd at 3.35 Å, Sc at 5.01 Å, Pd at 6.67 Å, Sc at 8.35 Å and Ni at 9.88 Å beneath it as cut", "Sc, with Pd at 1.66 Å, Sc at 3.34 Å and Ni at 4.87 Å beneath it as cut"]}, "method": {"name": "r²SCAN on a slab", "program": "dft", "known_error": "In our r²SCAN tests, work functions were 0.2 eV too low on average and up to 0.7 (37 faces of 16 crystals), and five elements' mean surface energies within 21% of measurement; compounds' are untested."}, "notes": ["The surface stress is rough: in our test on one face of a metal, it went from 0.8 to 1.9 N/m with the mesh and the thickness.", "The cut breaks 37.7 Sc–Pd (2.84 Å), 9.4 Pd–Pd (3.32 Å) and 9.4 Sc–Sc (3.34 Å) bonds per nm², for the two new faces together.", "The slab's two sides differ, so its energy and stress are their means, and any pair of numbers is in the order of the terminations.", "The slab is bare and stoichiometric. A learned potential (PET-OMat) chose its cut and starting positions, from which r²SCAN relaxed it, with its middle held. A reconstruction may have been missed, and no other thickness was tried."], "structure": {"cell": {"a": 3.259, "c": 16.408}, "sites": [["Sc", "1a", 0, 0, 0], ["Sc", "2g", 0, 0, 0.2033], ["Sc", "2g", 0, 0, 0.407], ["Ni", "1d", 0.5, 0.5, 0.5], ["Pd", "2h", 0.5, 0.5, 0.102], ["Pd", "2h", 0.5, 0.5, 0.3045]], "relaxed_in": "r²SCAN", "starting_structure": "a calculated one from the Alexandria database", "slab": {"atoms": 10, "thickness_A": 16.4, "surface_cell": {"a": 3.26, "b": 3.26, "gamma": 90.0}}}, "values": {"mean_surface_energy_J_per_m2": 1.73, "work_function_eV": [4.5, 3.66], "mean_tensile_surface_stress_averaged_over_directions_N_per_m": 0.9, "outer_atoms_move_out_from_slab_middle_A": [{"Pd": -0.22}, {"Sc": -0.11}]}, "ground_state": {"method": "r²SCAN", "program": "dft", "energy_above_hull_meV_per_atom": 4, "magnetic_order": "none"}, "notes_on_the_results": {"notes": ["Another cut of this face gives 1.65 J/m², as the mean of its two sides."]}, "run_times": {"this_property": ["The learned potential PET-OMat, first guess at the structure, which DFT may not use (10 atoms): 8 s on 4 vCPUs (AMD EPYC).", "The learned potential PET-OMat, screening and relaxations of candidate slabs, 4 runs (at most 112 atoms): from 26 s (1 face) to 2.9 min (15 faces) on 16 vCPUs, summing to 4.3 min.", "r²SCAN relaxation in a fixed cell, 4 runs (cell with vacuum): from 20 s (10 atoms, 144 k-points, 5 steps) to 2.0 min (40 atoms, 36 k-points, 4 steps) on 16 vCPUs (Intel Xeon), summing to 3.8 min.", "r²SCAN single point, 5 runs: from 17 s (10 atoms, 1,156 k-points) to 2.5 min (40 atoms, 68 k-points, cell with vacuum) on 16 vCPUs (Intel Xeon), summing to 5.7 min.", "r²SCAN single point, 2 runs (10 atoms, 289 k-points, cell with vacuum): 51 to 59 s each on 4 vCPUs (Intel Xeon).", "Together these used 3.8 vCPU-hours.", "These runs were for 4 cuts of its faces together."]}}